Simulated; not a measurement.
{"formula": "CaSn2S5", "space_group": "P-1", "property": "effective masses", "method": {"name": "r²SCAN+rVV10 without spin–orbit coupling or phonons, as the bare bands' conductivity masses, averaged over each edge's carriers at 300 K", "program": "The DFT code and BoltzTraP2 26.3.1", "known_error": "In our tests against HSE06 with spin–orbit coupling, r²SCAN's mean masses were 8% off for the electrons of 12 semiconductors and 13% off for the holes of nine, which were mostly too light."}, "notes": ["A carrier's mass is the harmonic mean over directions.", "The distance to the next band is the least at one k-point, among the states within 0.1 eV of the edge.", "Coordinates of k are in the reciprocal axes of the conventional cell.", "The remaining notes are on the crystal's structure and ground state.", "The gap in r²SCAN+rVV10 is typically 20 to 30% too narrow, by our tests."], "caution": "The crystal's structure or ground state is in some doubt; see the notes after the results.", "structure": {"cell": {"a": 6.866, "b": 7.134, "c": 8.988, "alpha": 105.22, "beta": 102.71, "gamma": 106.2}, "sites": [["Ca", "2i", 0.3692, 0.678, 0.2012], ["Sn", "1a", 0, 0, 0], ["Sn", "1b", 0, 0, 0.5], ["Sn", "2i", 0.3051, 0.671, 0.7401], ["S", "2i", 0.0413, 0.6484, 0.8753], ["S", "2i", 0.0953, 0.9034, 0.2428], ["S", "2i", 0.2908, 0.3526, 0.5561], ["S", "2i", 0.331, 0.9045, 0.5926], ["S", "2i", 0.3858, 0.2478, 0.0298]], "relaxed_in": "r²SCAN+rVV10", "starting_structure": "a calculated one from the Alexandria database"}, "values": {"electron_mass_mₑ": 0.35, "electron_masses_by_direction_mₑ": {"at 20° from the normal to the ac plane": 0.25, "at 13° from [1−1−1]": 0.39, "at 15° from [101]": 0.49}, "electron_density_of_states_mass_mₑ": 0.33, "effective_density_of_conduction_states_at_300_K_per_cm3": 4.7e+18, "conduction_bottom_at": "Γ", "distance_to_the_next_conduction_band_eV": 0.84, "hole_mass_mₑ": 0.95, "hole_masses_by_direction_mₑ": {"at 17° from the normal to the ab plane": 0.41, "at 19° from b": 2.0, "at 26° from [110]": 4.4}, "hole_density_of_states_mass_mₑ": 3.2, "effective_density_of_valence_states_at_300_K_per_cm3": 1.4e+20, "valence_top_at": "near k = (0.23, 0.25, −0.33)", "distance_to_the_next_valence_band_eV": 0.05}, "ground_state": {"method": "r²SCAN+rVV10", "program": "dft", "energy_above_hull_meV_per_atom": 95, "magnetic_order": "none"}, "notes_on_the_results": {"notes": ["The remaining notes are on the crystal's structure and ground state.", "Another structure of this formula, one from the Materials Project in space group Pbam, lies 18 meV per atom below the crystal."]}, "run_times": {"this_property": ["r²SCAN+rVV10 single point with band energies, 6 runs (16 atoms, 36 k-points): from 4 s (bands at 1 k-point) to 48 s (bands at 320 k-points) on 16 vCPUs, summing to 2.3 min.", "BoltzTraP2, band interpolation and Boltzmann transport (16 atoms, 5 bands, 597 irreducible k-points): 6 s on 4 vCPUs (AMD EPYC).", "Together these used 37 vCPU-minutes."]}}